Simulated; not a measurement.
{"formula": "K2PdSe10", "space_group": "Pbam", "property": "relaxed structure and ground state", "method": {"name": "r²SCANh", "program": "dft", "in_general": "The crystal is relaxed with density functional theory in a plane-wave PAW code, using r²SCANh, a hybrid of r²SCAN with a tenth of exact exchange, with spin. DFT starts from a learned potential's guess (PET-MAD or PET-OMat) where that lies near the starting structure, and from the starting structure too where the guess goes far. A few collinear magnetic orders are tried wherever a moment survives, and the relaxation keeps the starting symmetry unless such an order lowers it. All this is at 0 K, for perfectly ordered crystals, without zero-point energy, spin–orbit coupling, a Hubbard U or long-range dispersion forces. Here r²SCAN relaxes each crystal first and searches its magnetic orders. r²SCANh then relaxes it again on a coarser k-mesh, and its energy is corrected to the usual mesh by the change that r²SCAN shows between the two. That leaves an error of about 2 meV per atom in an insulator, and up to 20 in a metal. Where both functionals give a crystal no moments and a gap of over 0.15 eV, and r²SCAN shows that the coarser mesh displaces its structure, that is corrected in the same way."}, "structure": {"cell": {"a": 8.496, "b": 16.749, "c": 11.128}, "sites": [["K", "4g", 0.2233, 0.1195, 0], ["K", "4h", 0.2492, 0.3876, 0.5], ["Pd", "4e", 0, 0, 0.2511], ["Se", "4g", 0.15, 0.4057, 0], ["Se", "4h", 0.1841, 0.1761, 0.5], ["Se", "8i", 0.0329, 0.8557, 0.2299], ["Se", "8i", 0.1568, 0.6478, 0.3324], ["Se", "8i", 0.2095, 0.3253, 0.1669], ["Se", "8i", 0.2147, 0.5166, 0.2711]], "relaxed_in": "r²SCANh", "starting_structure": "a measured one from the Crystallography Open Database", "before_relaxation": {"space_group": "Pbam", "cell": {"a": 8.293, "b": 16.432, "c": 10.987}, "sites": [["K", "4g", 0.2224, 0.1256, 0], ["K", "4h", 0.2329, 0.3881, 0.5], ["Pd", "4e", 0, 0, 0.2515], ["Se", "4g", 0.1464, 0.4106, 0], ["Se", "4h", 0.1729, 0.1763, 0.5], ["Se", "8i", 0.0353, 0.8535, 0.2322], ["Se", "8i", 0.1555, 0.6524, 0.3329], ["Se", "8i", 0.1992, 0.3249, 0.1666], ["Se", "8i", 0.2083, 0.5175, 0.2692]]}}, "values": {"volume_Å3_per_atom": 30.45, "density_g_per_cm3": 4.09, "formation_energy_eV_per_atom": -0.477, "band_gap_eV": 1.71, "least_direct_gap_eV": 1.71, "magnetic_order": "none"}, "measured": ["The calculation began from the structure of COD 8107492 (Kim, Zeitschrift für Kristallographie - New Crystal Structures, 2023, doi:10.1515/ncrs-2023-0081)."], "notes_on_the_results": {"notes": ["Relaxed K₂PdSe₁₀: space group Pbam, 52 atoms in the primitive cell, 30.45 Å³ per atom, 4.09 g/cm³", "Neighbours: K1 and K2 have 10 Se at 3.35 to 3.97 Å and 2 Pd at 3.93 to 3.97 Å [2 more Se at 4.50 to 4.62 Å]. Pd has 4 Se (2 at 2.44 and 2 at 2.45 Å) [PdSe₄ square]. Se1, Se2, Se4 and Se5 have 2 Se at 2.35 Å (104 to 108° apart) and 2 K at 3.58 to 3.97 Å. Se3 and Se6 have 1 Se at 2.35 Å, 1 Pd at 2.44 to 2.45 Å (Se–Se–Pd 110°) and 2 K at 3.35 to 3.57 Å.", "DFT ends in this structure both from the starting structure and from a learned potential's guess. Those two relaxations were in r²SCAN, from whose result r²SCANh went on.", "Formation energy: −0.477 eV per atom, from bcc K (space group Im-3m), fcc Pd (space group Fm-3m, ferromagnetic in the lowest state that our search found in r²SCANh, unlike the real metal) and trigonal Se (space group P3_121).", "Magnetism: no moments.", "r²SCAN had relaxed the crystal to 30.48 Å³ per atom.", "Band gap (r²SCANh): 1.71 eV, direct, at Γ. On this structure r²SCAN's gap is 1.15 eV, and direct."]}, "run_times": {"this_calculation": ["The learned potential PET-MAD, first guess at the structure, which DFT may not use (52 atoms): 24 s on 4 vCPUs (AMD EPYC).", "r²SCAN single point, 4 runs (52 atoms): from 33 s (36 k-points) to 51 s (8 k-points, spin-polarised) on 16 vCPUs, summing to 3.0 min.", "r²SCAN single point (52 atoms, 4 k-points): 32 s on 4 vCPUs (AMD EPYC).", "r²SCAN relaxation, 2 runs (52 atoms): 45 s (4 k-points, 6 steps) and 60 s (8 k-points, 7 steps) on 16 vCPUs.", "r²SCANh relaxation (52 atoms, 4 k-points, 5 steps): 2.0 min on 32 vCPUs (AMD EPYC).", "r²SCAN single point with band energies, 2 runs (52 atoms, 8 k-points): 18 s (bands at 4 k-points) and 67 s (bands at 33 k-points) on 16 vCPUs (AMD EPYC).", "r²SCANh single point (52 atoms, 4 k-points): 31 s on 32 vCPUs (AMD EPYC).", "Together these used 3.1 vCPU-hours."]}}